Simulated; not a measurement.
{"formula": "InP", "space_group": "F-43m", "property": "the elastic constants, and the bulk, shear and Young's moduli, in HSE06+D3", "method": {"name": "small strains in HSE06, starting from the crystal as relaxed in HSE06+D3", "program": "dft", "run_in": "HSE06+D3", "as_run": ["The DFT code strained the relaxed crystal in HSE06+D3. Its stresses are corrected for a coarse k-mesh by runs of r²SCAN+rVV10."], "in_general": "The crystal is relaxed in HSE06, with D3 dispersion if its ground state is in HSE06+D3 or has layers, chains or molecules, and strained slightly along each independent direction, in its magnetic order. Each cell's atoms are relaxed on a coarse k-mesh, and r²SCAN's change of stress on a fine one corrects for that, except in magnetic, correlated or nearly gapless insulators. The moduli are Hill's means at 0 K. The DFT code relaxes the crystal and each strained cell's atoms, and gives the stresses. Our own scripts combine them and fit the constants."}, "notes": ["The DFT code strained the relaxed crystal in HSE06+D3. Its stresses are corrected for a coarse k-mesh by runs of r²SCAN+rVV10."], "values": {"bulk_modulus_in_HSE06+D3_in_GPa": 76, "shear_modulus_in_HSE06+D3_in_GPa": 36, "Young's_modulus_in_HSE06+D3_in_GPa": 93}, "structure": {"cell": {"a": 5.831}, "sites": [["In", "4a", 0, 0, 0], ["P", "4c", 0.25, 0.25, 0.25]], "relaxed_in": "HSE06+D3", "starting_structure": "a measured one from the Crystallography Open Database"}, "notes_on_the_results": {"notes": ["Elastic constants in GPa (atoms relaxed under strains of about 1%): C₁₁ = 107, C₁₂ = 60.8, C₄₄ = 48.5.", "A polycrystal, by Hill's mean: bulk modulus 76.1 GPa, shear modulus 35.9 GPa, Young's modulus 93.1 GPa, Poisson's ratio 0.30.", "Held at the hybrid's lattice and not its own, and with its atoms relaxed, r²SCAN+rVV10 gives a bulk modulus of 80.2 GPa and a shear modulus of 33.7 GPa."]}, "run_times": {"this_calculation": ["r²SCAN+rVV10 relaxation in a fixed cell for the elastic constants, 3 runs (2 atoms, 7×7×7 k-mesh): from 3 s (1 step) to 11 s (3 steps) on 4 vCPUs (Intel Xeon), summing to 24 s.", "HSE06+D3 relaxation in a fixed cell for the elastic constants, 2 runs (2 atoms, 5×5×5 k-mesh, 2 steps): 8 to 10 s each on 16 vCPUs (Intel Xeon).", "r²SCAN+rVV10 single point for the elastic constants, 4 runs (2 atoms): from 3 s (5×5×5 k-mesh) to 4 s (7×7×7 k-mesh) on 4 vCPUs (Intel Xeon), summing to 13 s.", "Together these used 7.3 vCPU-minutes."]}}